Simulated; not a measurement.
{"formula": "Li2In2SiS6", "space_group": "Cc", "property": "an insulator's gap by self-consistent GW, with excitons in the screening", "method": {"name": "QSGW with the vertex, starting from the crystal as relaxed in r²SCAN", "program": "VASP 6.6.1; our DFT code", "as_run": ["QSGW with the vertex, by VASP on top of our DFT code's G₀W₀, on the structure that r²SCAN relaxed in our DFT code, without spin–orbit coupling or phonons. Starting from HSE06, the levels and orbitals are iterated in both G and the screening, first plainly and then with the attraction between electrons and holes in the screening."], "by_quantity": ["band gap, least direct gap: QSGW with the vertex"], "in_general": "Quasiparticle self-consistent GW, with a vertex that adds the attraction between electrons and holes to its screening, and so removes most of plain QSGW's excess. A like method missed measured gaps by 0.3 eV on average over 101 crystals (Großmann and colleagues, 2025). Spin–orbit coupling and phonons, which both narrow gaps, are left out. Our DFT code calculates the first step and VASP the further cycles. Our own scripts extrapolate the first step in plane waves and k-points, add the cycles' change, corrected for their coarse mesh, and interpolate onto denser bands.", "caveats": ["The vertex's step is from 3 k-points, with 68 filled bands and 49 empty ones. The numerical error is about ±0.30 eV, its largest part from the vertex's bands and cycles.", "Those differ slightly, which adds to the error of any difference between the runs, and can by itself fail a check."]}, "notes": ["QSGW with the vertex, by VASP on top of our DFT code's G₀W₀, on the structure that r²SCAN relaxed in our DFT code, without spin–orbit coupling or phonons. Starting from HSE06, the levels and orbitals are iterated in both G and the screening, first plainly and then with the attraction between electrons and holes in the screening.", "The attraction between electrons and holes makes the electrons screen more strongly, and that is what narrows the gap."], "structure": {"cell": {"a": 12.17, "b": 7.077, "c": 12.15, "beta": 110.04}, "sites": [["Li", "4a", 0, 0.101, 0], ["Li", "4a", 0.2082, 0.2937, 0.6599], ["In", "4a", 0.0218, 0.4022, 0.3093], ["In", "4a", 0.344, 0.0694, 0.0046], ["Si", "4a", 0.2741, 0.2322, 0.2483], ["S", "4a", 0.0159, 0.2545, 0.4916], ["S", "4a", 0.2007, 0.2563, 0.0638], ["S", "4a", 0.2065, 0.0142, 0.7998], ["S", "4a", 0.2259, 0.4768, 0.3226], ["S", "4a", 0.3953, 0.2293, 0.6189], ["S", "4a", 0.4587, 0.2428, 0.3046]], "relaxed_in": "r²SCAN", "starting_structure": "a measured one from the Crystallography Open Database"}, "values": {"band_gap_by_QSGW_with_the_vertex_in_eV": 4.14, "least_direct_gap_by_QSGW_with_the_vertex_in_eV": 4.14}, "notes_on_the_results": {"notes": ["Band gap by QSGW with the vertex: 4.14 eV, direct, at Γ.", "Between the two edge states HSE06 gives a gap of 3.26 eV, one step of GW from it gives 4.10, QSGW gives 4.48 and QSGW with the vertex gives 4.14.", "Spin–orbit coupling changes r²SCAN's gap by under 0.02 eV, which isn't included."], "on_the_method": {"uncertainty_of_the_calculation": {"band gap": "0.3 eV"}}}, "run_times": {"this_calculation": ["Our DFT code, G₀W₀@HSE06 quasiparticle energies with their ground state (22 atoms, 4 k-points, 1,188 bands, 100 eV screening cutoff): 2.6 min on 4 vCPUs (Intel Xeon).", "Our DFT code, G₀W₀@HSE06 quasiparticle energies with their ground state (22 atoms, 15 k-points, 1,188 bands, 100 eV screening cutoff): 87 s on 60 vCPUs (AMD EPYC).", "Our DFT code, G₀W₀@r²SCAN quasiparticle energies with their ground state (22 atoms, 3 k-points, 1,188 bands, 100 eV screening cutoff): 80 s on 4 vCPUs (Intel Xeon).", "Our DFT code, G₀W₀@r²SCAN quasiparticle energies with their ground state, 2 runs (22 atoms, 3 k-points): 5.9 min (1,289 bands, 105 eV screening cutoff) and 17 min (2,454 bands, 165 eV screening cutoff) on 16 vCPUs.", "Our DFT code, G₀W₀@r²SCAN quasiparticle energies with their ground state (22 atoms, 3 k-points, 4,768 bands, 260 eV screening cutoff): 22 min on 60 vCPUs (AMD EPYC).", "Our DFT code, r²SCAN single point with band energies (22 atoms, 24 k-points, bands at 6 k-points): 17 s on 4 vCPUs (AMD EPYC).", "Our DFT code, r²SCAN+SOC single point with band energies (22 atoms, 24 k-points, with a search for the band edges over many further k-points): 62 s on 16 vCPUs (AMD EPYC)."]}}